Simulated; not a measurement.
{"formula": "Rb2Ag2NpTe4", "space_group": "C2/m", "property": "relaxed structure and formation energy", "method": {"name": "r²SCAN+rVV10", "program": "dft", "known_error": "On compounds of Pa to Cm in our tests, with or without rVV10, it missed over 50 measured formation enthalpies by 0.07 to 0.08 eV per atom and 147 volumes by 2.2% on average."}, "notes": ["A learned potential took the relaxation's first steps, and DFT finished it. No distortion of lower symmetry was looked for, except any that an order of spins or orbitals brings, so the crystal may be unstable against one.", "The values with spin–orbit coupling rest on a further run, with no atom moved and the spins started along c. All the others leave it out. With Pa to Cm we haven't tested the coupling's effect on the formation energy against measurement, and it can differ much between functionals and between programs.", "The hull is built from a list of measured and predicted phases of these elements, in the same method. Most of those were relaxed by a learned potential and then loosely by DFT, which in a few left the potential's cell as it was.", "In our tests the cohesive energies of 22 transition metals missed by 0.4 eV per atom on average, and a compound carries its elements' errors in proportion.", "In our tests the cohesive energies of Th to Cm missed by up to 1 eV per atom.", "A label such as Te1 counts that element's sites, in the structure's order.", "The formation energy is relative to bcc Rb, fcc Ag, α-Np and trigonal Te.", "Our list of phases has no other structure of this formula, so none was compared.", "A partly filled 5f shell has several states in r²SCAN, and a calculation can end in one that is up to 0.1 eV per atom above the lowest, with another gap and another ranking of the magnetic orders.", "The moments on neptunium are the spins alone, without the orbital moment, which opposes the spin and is usually as large or larger. The real moments on neptunium, and their order, may be quite different, or they may vanish.", "Neptunium has no stable isotope, so this crystal is radioactive.", "Its gap is called direct or indirect in the zone of the magnetic cell, which is twice as large as the crystal's primitive cell and folds its bands.", "r²SCAN+rVV10 can choose the wrong magnetic order, or give one to a crystal that really has none."], "caution": "Some of these results are doubtful; see the notes after them.", "structure": {"cell": {"a": 16.308, "b": 4.492, "c": 8.615, "beta": 109.71}, "sites": [["Rb", "4i", 0.1335, 0, 0.571], ["Ag", "4i", 0.3156, 0, 0.0138], ["Np", "2a", 0, 0, 0], ["Te", "4i", 0.1951, 0, 0.1942], ["Te", "4i", 0.4866, 0, 0.2382]], "relaxed_in": "r²SCAN+rVV10", "before_relaxation": {"source": "a calculated one from the Alexandria database", "space_group": "C2/m", "cell": {"a": 16.423, "b": 4.546, "c": 8.728, "beta": 108.87}, "sites": [["Rb", "4i", 0.1348, 0, 0.5751], ["Ag", "4i", 0.3187, 0, 0.0153], ["Np", "2a", 0, 0, 0], ["Te", "4i", 0.1936, 0, 0.1906], ["Te", "4i", 0.489, 0, 0.2347]]}}, "values": {"formation_energy_eV_per_atom": -0.941, "energy_above_hull_meV_per_atom": 0, "cohesive_energy_eV_per_atom": 3.49, "band_gap_eV": 0.37, "gap_is_direct": false, "least_direct_gap_eV": 0.46, "density_g_per_cm3": 6.34, "volume_Å3_per_atom": 33.01, "magnetic_order": "antiferromagnetic", "kind_of_order_is_decided_in_this_method": true, "net_moment_μB_per_formula_unit": 0.0, "formation_energy_with_spin_orbit_eV_per_atom": -0.931, "band_gap_with_spin_orbit_eV": 0.33, "dimensions_of_bonding": 3, "is_polar": false, "nearest_neighbours_Å": {"Ag–Te": 2.81, "Np–Te": 3.06, "Rb–Te": 3.62}, "neighbours": {"Rb": "7 Te (2 at 3.62, 3 at 3.71 and 2 at 3.79 Å)", "Ag": "4 Te (1 at 2.81, 2 at 2.84 and 1 at 2.89 Å) and 2 Ag at 3.06 Å [AgTe₄ tetrahedron, angles 104 to 116°]", "Np": "6 Te (2 at 3.06 and 4 at 3.10 Å) [NpTe₆ octahedron, angles 86 to 94°]", "Te1": "3 Ag (2 at 2.84 and 1 at 2.89 Å), 1 Np at 3.06 Å and 3 Rb (2 at 3.62 and 1 at 3.71 Å)", "Te2": "1 Ag at 2.81 Å, 2 Np at 3.10 Å and 4 Rb (2 at 3.71 and 2 at 3.79 Å)"}, "shortest_distances_of_other_pairs_Å": {"Ag–Np": 3.79, "Rb–Ag": 3.97}, "lowest_mixture_of_other_formulas": [{"formula": "RbAg3Te2", "space_group": "C2/m", "share_of_atoms": 0.4, "formation_energy_eV_per_atom": -0.451, "structure_is_from": "the Materials Project"}, {"formula": "RbNpTe2", "space_group": "R-3m", "share_of_atoms": 0.356, "formation_energy_eV_per_atom": -1.432, "structure_is_from": "Alexandria"}, {"formula": "RbAgNpTe3", "space_group": "Cmcm", "share_of_atoms": 0.133, "formation_energy_eV_per_atom": -1.004, "structure_is_from": "OQMD"}, {"formula": "Rb2Te3", "space_group": "Pnma", "share_of_atoms": 0.111, "formation_energy_eV_per_atom": -0.872, "structure_is_from": "the Materials Project"}], "energy_above_that_mixture_meV_per_atom": -21}, "notes_on_the_results": {"notes": ["Through its 4 Te, Ag shares edges with 2 Ag and 2 Np, and corners with 2 Ag (Ag–Te–Ag 104°) and 1 Np. Through its 6 Te, Np shares edges with 4 Ag and 2 Np, and corners with 2 Ag. That count leaves out Rb.", "The relaxed crystal is itself among the listed phases, one from Alexandria.", "Spin–orbit coupling changes the gap by at most a third, and on average narrows the direct gaps by under a third of the least one, so the bands are taken not to be inverted by it. Its band edges weren't searched for again with spin–orbit coupling, so its gap with that may be too wide.", "In r²SCAN+rVV10, a gap as narrow as this crystal's is often half the real one, or less."]}, "run_times": {"relaxation_and_ground_state": ["The learned potential PET-OMat, first guess at the structure, which DFT may not use (9 atoms): 8 s on 4 vCPUs (AMD EPYC).", "r²SCAN+rVV10 single point (9 atoms, 36 k-points, spin-polarised): 1.7 min on 4 vCPUs (Intel Xeon).", "r²SCAN+rVV10 single point, 11 runs (spin-polarised): from 29 s (9 atoms, 80 k-points, light settings) to 3.9 min (18 atoms, 40 k-points, light settings) on 16 vCPUs (AMD EPYC), summing to 18 min.", "r²SCAN+rVV10 relaxation (9 atoms, 80 k-points, spin-polarised, 6 steps): 1.9 min on 16 vCPUs (AMD EPYC).", "r²SCAN+rVV10 relaxation (18 atoms, 36 k-points, spin-polarised, 5 steps): 22 min on 32 vCPUs (Intel Xeon).", "r²SCAN+rVV10 relaxation, with its SCF unconverged (18 atoms, 36 k-points, spin-polarised): 3.5 min on 16 vCPUs (AMD EPYC).", "r²SCAN+rVV10 single point with band energies, 4 runs (18 atoms, spin-polarised): from 3.3 min (80 k-points, bands at 15 k-points) to 8.3 min (3×3×3 k-mesh, bands at 14 k-points) on 16 vCPUs, summing to 21 min.", "r²SCAN+rVV10+SOC single point with band energies (18 atoms, 3×3×3 k-mesh, bands at 14 k-points): 6.8 min on 16 vCPUs (AMD EPYC).", "Together these used 25 vCPU-hours."]}}